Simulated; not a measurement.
{"formula": "FrCoCl3", "space_group": "P6_3/mmc", "property": "altermagnetism and spin splitting", "method": {"name": "r²SCAN+U+rVV10 (U = 2.3 eV on Co)", "program": "dft", "known_error": "Its classing of a given order agreed with a second analysis for all 137 antiferromagnets in our tests, and r²SCAN overstated the largest splitting by 40% in the one metal that we set against photoemission (Yang et al., arXiv:2405.12575)."}, "notes": ["These values belong to the calculated collinear order, which may well not be the real one, and another order would have others.", "The remaining notes are on the crystal's structure and ground state.", "Nearly all the compounds of Fr from which the hull is built are copies of like elements' compounds, so a missing competing phase is likelier than usual.", "In our tests on five chlorides and bromides, the gap in r²SCAN with a U was up to 1.5 eV too narrow.", "r²SCAN+U+rVV10 can choose the wrong magnetic order, or give one to a crystal that really has none."], "caution": "Some of these results are doubtful; see the notes after them.", "structure": {"cell": {"a": 7.268, "c": 5.97}, "sites": [["Fr", "2c", "1/3", "2/3", 0.25], ["Co", "2a", 0, 0, 0], ["Cl", "6h", 0.8448, 0.6896, 0.25]], "relaxed_in": "r²SCAN+U+rVV10 (U = 2.3 eV on Co)", "starting_structure": "a guess, made by putting other elements into another crystal's structure, with its cell estimated from like compounds, by learned potentials and a fit to DFT's volumes"}, "values": {"is_altermagnet": true, "largest_spin_moment_within_a_sphere_μB": 2.67, "wave_type": "g", "mean_splitting_in_the_top_1_eV_of_filled_states_eV": 0.007, "mean_splitting_in_the_bottom_1_eV_of_empty_states_eV": 0.003, "largest_splitting_in_those_filled_states_eV": 0.049, "is_clearly_below_other_sorts_of_order": false, "best_other_order_less_best_altermagnet_meV_per_magnetic_atom": -0.1}, "ground_state": {"method": "r²SCAN+U+rVV10", "program": "dft", "energy_above_hull_meV_per_atom": 0, "magnetic_order": "antiferromagnetic"}, "notes_on_the_results": {"notes": ["In the calculated order, spins are opposed in all of the Co–Co pairs at 2.98 Å. The real crystal's pattern can be another.", "It is an altermagnet, of g-wave type. No translation or inversion takes one spin's atoms to the other's, but a sixfold screw rotation does. So the two spins' bands are split, with a sign that changes across four surfaces through Γ. Of the orders that were searched, the best that isn't an altermagnet lies within 0.5 meV per Co of it, which is too close to rank. That compares the best order of each sort on the structure and k-points of the search's rougher runs, and so leaves out what each gains by relaxing. The two oppose about the same shares of the near pairs of spins, so a list of orders by those shares may show them as one. An order that alternates from cell to cell is no altermagnet. For each of the 3 distinct ways to double the cell, the one that is most like this order was also run, with no atom moved from this order's own relaxed structure. The lowest of those, which alternates across the (100) planes, lies within 0.5 meV per Co of it, which is too close to rank. The energy that is given for the best other order counts the lowest of the doubled cells too.", "The splittings leave out spin–orbit coupling, and are between each band and the same band of the other spin at its k-point. A mean splitting is over a mesh of 251 k-points that is skewed to keep off the planes where symmetry allows no splitting. The largest splitting found in the top 1 eV of the filled states is 0.049 eV, between −0.56 and −0.51 eV from the valence top, at a point near k = (0.28, 0.02, 0.41). Bands are paired in order of energy, which understates a splitting where they cross. Here k is in the reciprocal axes of the conventional cell."]}, "run_times": {"this_property": ["r²SCAN+U+rVV10 single point with band energies (10 atoms, 175 k-points, bands at 125 k-points, spin-polarised): 91 s on 16 vCPUs (Intel Xeon).", "r²SCAN+U+rVV10 single point (10 atoms, 96 k-points, spin-polarised): 60 s on 4 vCPUs (Intel Xeon).", "r²SCAN+U+rVV10 single point, 3 runs (20 atoms, 48 k-points, spin-polarised): 34 to 72 s each on 16 vCPUs (Intel Xeon), summing to 2.5 min.", "Together these used 67 vCPU-minutes."]}}